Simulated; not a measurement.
{"formula": "KMnHP3O10", "space_group": "P-1", "property": "effective masses", "method": {"name": "r²SCAN+U without spin–orbit coupling or phonons, as the bare bands' conductivity masses, averaged over each edge's carriers at 300 K", "program": "The DFT code and BoltzTraP2 26.3.1"}, "notes": ["A carrier's mass is the harmonic mean over directions.", "The distance to the next band is the least at one k-point, among the states within 0.1 eV of the edge.", "A density-of-states mass is that of one band with both spins which would hold as many carriers.", "The moments are held in their order, which a real crystal may have lost at 300 K. Another order, even of nearly the same energy, can halve or double a heavy mass.", "Values are capped at 50 mₑ. A heavier mass is only rough, and the interpolation's noise can make it far too light.", "These masses can depend strongly on the U, and with the same U two codes differed by a quarter in one of our tests. Real carriers in such a crystal may hop as small polarons, which are left out.", "Coordinates of k are in the reciprocal axes of the conventional cell.", "The remaining notes are on the crystal's structure and ground state.", "In our tests on oxides, the gap in r²SCAN with a U missed measured ones by 0.5 eV on average, and was about as often too wide as too narrow.", "r²SCAN+U can choose the wrong magnetic order, or give one to a crystal that really has none."], "caution": "Some of these results are doubtful; see the notes after them.", "structure": {"cell": {"a": 7.184, "b": 7.314, "c": 9.189, "alpha": 71.38, "beta": 73.66, "gamma": 70.36}, "sites": [["K", "2i", 0.0719, 0.4581, 0.2411], ["Mn", "1a", 0, 0, 0], ["Mn", "1h", 0.5, 0.5, 0.5], ["H", "1b", 0, 0, 0.5], ["H", "1e", 0.5, 0.5, 0], ["P", "2i", 0.2409, 0.8837, 0.2863], ["P", "2i", 0.3359, 0.6916, 0.7962], ["P", "2i", 0.3526, 0.1042, 0.7151], ["O", "2i", 0.0969, 0.041, 0.3705], ["O", "2i", 0.1392, 0.7276, 0.9106], ["O", "2i", 0.1798, 0.1474, 0.8494], ["O", "2i", 0.1831, 0.885, 0.1402], ["O", "2i", 0.2823, 0.6725, 0.3911], ["O", "2i", 0.3324, 0.5736, 0.6876], ["O", "2i", 0.3477, 0.2661, 0.5681], ["O", "2i", 0.3604, 0.9052, 0.6786], ["O", "2i", 0.4484, 0.9478, 0.2202], ["O", "2i", 0.4776, 0.395, 0.1301]], "relaxed_in": "r²SCAN+U (U = 1.7 eV on Mn)", "starting_structure": "a calculated one from the Materials Project"}, "values": {"electron_mass_mₑ": 4.0, "electron_masses_by_direction_mₑ": {"along [1−11]": 1.4, "at 20° from [1−1−1]": 22, "at 16° from [110]": "over 50"}, "electron_density_of_states_mass_mₑ": 5.4, "effective_density_of_conduction_states_at_300_K_per_cm3": 3.1e+20, "conduction_bottom_at": "near k = (0.46, 0.28, −0.17)", "distance_to_the_next_conduction_band_of_its_spin_eV": 0.17, "distance_to_the_conduction_bottom_of_the_other_spin_eV": 2.17, "hole_mass_mₑ": 4.9, "hole_masses_by_direction_mₑ": {"at 3° from [1−1−1]": 2.3, "at 4° from [1−11]": 6.1, "at 19° from [110]": "over 50"}, "hole_density_of_states_mass_mₑ": 5.2, "effective_density_of_valence_states_at_300_K_per_cm3": 2.9e+20, "valence_top_at": "zone-boundary point k = (0.5, 0, 0.5)", "distance_to_the_next_valence_band_of_its_spin_eV": 0.1, "distance_to_the_valence_top_of_the_other_spin_eV": 0.87}, "ground_state": {"method": "r²SCAN+U", "program": "dft", "energy_above_hull_meV_per_atom": 0, "magnetic_order": "ferromagnetic", "kind_of_order_is_decided_in_this_method": false}, "notes_on_the_results": {"notes": ["Electrons, whose edge lies at a point near k = (0.46, 0.28, −0.17): 1.45 mₑ along [1−11], 22.1 at 20° from [1−1−1] and 55 at 16° from [110], with a harmonic mean of 3.99. Their density-of-states mass, that of one band with both spins which would hold as many carriers as all their valleys do, is 5.38 mₑ. At the edge's own wavevector, the next band of its spin lies 0.38 eV higher. Among the states within 0.1 eV of the edge, that vertical distance falls to about 0.17 eV. The other spin's edge lies about 2.17 eV higher.", "Holes, whose edge lies at the zone-boundary point k = (0.5, 0, 0.5): 2.33 mₑ at 3° from [1−1−1], 6.08 at 4° from [1−11] and 60 at 19° from [110], with a harmonic mean of 4.92. Their density-of-states mass, that of one band with both spins which would hold as many carriers as all their valleys do, is 5.15 mₑ. At the edge's own wavevector, the next band of its spin lies 0.46 eV lower. Among the states within 0.1 eV of the edge, that vertical distance falls to about 0.10 eV. The other spin's edge lies about 0.87 eV lower.", "The gap of these bands, 1.50 eV, is well under HSE06's, 3.12, but HSE06 can overstate the gaps of such compounds, so either may be the nearer.", "The remaining notes are on the crystal's structure and ground state.", "The magnetic order is undecided, since the lowest states are too close to rank with confidence."], "on_the_method": {"known_error": "We have no test on magnets or on bands as narrow as its electrons' and holes', whose masses depend strongly on the functional and the U, and whose real carriers often hop as small polarons."}}, "run_times": {"this_property": ["r²SCAN+U single point with band energies, 6 runs (32 atoms, 96 k-points, spin-polarised): from 23 s (bands at 1 k-point) to 1.8 min (bands at 320 k-points) on 16 vCPUs (AMD EPYC), summing to 7.2 min.", "BoltzTraP2, band interpolation and Boltzmann transport (32 atoms, 4 bands, 611 irreducible k-points): 8 s on 4 vCPUs (AMD EPYC).", "Together these used 1.9 vCPU-hours."]}}